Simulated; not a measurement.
{"material": "PdCoO₂ on Ge(001)", "family": "metallic compounds on silicon and germanium", "design": {"semiconductor": "Ge", "face": "(001)", "contact": "PdCoO2"}, "name": "PdCoO₂ on Ge(001)", "semiconductor": "Ge", "semiconductor_face": "(001)", "contact": "PdCoO2", "contact_structure": "delafossite", "contact_space_group": "R-3m", "spin": "none, so any magnetic order is left out", "terminating_element": null, "segregated_element": null, "method": "Periodic cells of alternating semiconductor and contact, each with two interfaces and its own orientation of the contact, which takes the strain. The learned potential PET-MAD chose each cell's endings and arrangement. Our DFT code then relaxed all but the semiconductor's middle in r²SCAN (PAW, 480 eV). A barrier joins r²SCAN's Fermi level to the bulk's HSE06 band edges through the electrostatic potential in that middle, with spin–orbit coupling in the valence edge. It and the interface energy are means of the cell's two interfaces. The interface energy is against the bulk semiconductor and the strained contact, whose strain energy is the learned potential's, at the chemical potentials given, which are in the middle of any range that is left free, and against the pure element for any added atoms. That with no reservoir has each cell at the potentials that favour it least, of those that the two crystals allow. A relaxation has settled once its forces are under 0.12 eV/Å and the next step promises under 0.03 eV, or once they are under 0.35 eV/Å and two steps have gained under 0.03 eV.", "check_against_measurements": {"summary": "This method failed its comparison with measurements on such contacts. Against published barriers of 12 compound contacts on Si and Ge, half of them sputtered nitrides and most with one reading, it was 0.30 eV off (root mean square). The difference between two contacts was 0.36 eV off, which is worse than the 0.26 eV of predicting none, and had the right sign in only 7 of 18 pairs that differ by 0.2 eV or more. Three of the nitrides, including the worst miss, had an amorphous layer at the interface, which the calculation lacks, but it fails without them too. SiGe and interface energies are unchecked. So these values are this method's, and aren't known to be a real contact's.", "properties": {}}, "known_limit": "In the comparison with measurements, six of the seven contacts on Ge whose electron barriers were calculated under 0.35 eV measure 0.49 to 0.60 eV. So a low calculated electron barrier on Ge, or a high one for holes, is probably not a real contact's.", "notes": ["every interface is clean and at 0 K; the search lets the outer 3 to 4 Å of each crystal mix, which for a reactive metal can take up most or all of the contact, as that may be only 11 Å thick", "the search is short and can miss the lowest arrangement, and the barriers have no image lowering or band bending", "the k-mesh is shifted to leave out the zone's centre, so states at a band's very edge aren't sampled; a negative barrier means that the Fermi level lies in the band, and its size is rough", "VASP supplied the band edges' small steps from the k-mesh to the true extrema, and the spin–orbit shift"], "caution": "Some of these results are doubtful; see the notes after them.", "electron_barrier_eV": 0.48, "hole_barrier_eV": 0.17, "hse06_band_gap_eV": 0.65, "interface_energy_J_per_m2": -1.62, "interface_energy_with_no_reservoir_J_per_m2": 0.54, "values_are": "means over the cells", "cells_without_a_result": 0, "barrier_standard_error_eV": 0.12, "barrier_standard_error_is": "from the difference between a cell's two interfaces", "chemical_potentials_against_the_elements_eV": {"Ge": 0.0, "Pd": -1.44, "Co": -1.44, "O": -0.72}, "cells": [{"contact_face": "(0001)", "contact_strains_percent": [0.4, -3.4], "area_angstrom2": 80.5, "formula": "Co36Ge80O76Pd24", "electron_barrier_eV": 0.43, "hole_barrier_eV": 0.22, "interface_energy_J_per_m2": -1.7, "rough_electron_barriers_at_the_semiconductors_upper_and_lower_faces_from_the_field_in_its_middle_eV": [0.33, 0.54], "k_mesh": [6, 2, 1], "largest_force_eV_per_angstrom": 0.052, "relaxation_settled": true, "thickest_mixed_layer_angstrom": 2.3, "contact_atoms": 136, "contact_atoms_over_3.6_angstrom_from_the_semiconductors": 83, "structure_from_the_learned_potential": {"lattice_angstrom": [[4.013, 4.013, 0.0], [-12.04, 8.027, 0.0], [0.028, -1.95, 38.922]], "species": ["O", "O", "O", "O", "O", "O", "O", "O", "O", "O", "O", "O", "Co", "Co", "Co", "Co", "Co", "Co", "Co", "Co", "Co", "Co", "Co", "Co", "O", "O", "O", "O", "O", "O", "O", "O", "O", "O", "O", "O", "Ge", "Ge", "Ge", "Ge", "Ge", "O", "Ge", "Ge", "Ge", "Ge", "Ge", "O", "Ge", "Ge", "Ge", "Ge", "Ge", "Ge", "Ge", "Ge", "Ge", "Ge", "Ge", "Ge", "Ge", "Ge", "Ge", "Ge", "Ge", "Ge", "Ge", "Ge", "Ge", "Ge", "Ge", "Ge", "Ge", "Ge", "Ge", "Ge", "Ge", "Ge", "Ge", "Ge", "Ge", "Ge", "Ge", "Ge", "Ge", "Ge", "Ge", "Ge", "Ge", "Ge", "Ge", "Ge", "Ge", "Ge", "Ge", "Ge", "Ge", "Ge", "Ge", "Ge", "Ge", "Ge", "Ge", "Ge", "Ge", "Ge", "Ge", "Ge", "Ge", "Ge", "Ge", "Ge", "Ge", "O", "O", "Ge", "Ge", "Ge", "Ge", "Ge", "O", "O", "O", "O", "O", "O", "O", "O", "O", "O", "O", "O", "Co", "Co", "Co", "Co", "Co", "Co", "Co", "Co", "Co", "Co", "Co", "Co", "O", "O", "O", "O", "O", "O", "O", "O", "O", "O", "O", "O", "Pd", "Pd", "Pd", "Pd", "Pd", "Pd", "Pd", "Pd", "Pd", "Pd", "Pd", "Pd", "O", "O", "O", "O", "O", "O", "O", "O", "O", "O", "O", "O", "Co", "Co", "Co", "Co", "Co", "Co", "Co", "Co", "Co", "Co", "Co", "Co", "O", "O", "O", "O", "O", "O", "O", "O", "O", "O", "O", "O", "Pd", "Pd", "Pd", "Pd", "Pd", "Pd", "Pd", "Pd", "Pd", "Pd", "Pd", "Pd"], "cartesian_positions_angstrom": [[-5.086, 4.396, -15.276], [-3.075, 6.391, -15.27], [-0.363, 5.716, -15.27], [-5.763, 7.09, -15.206], [-3.748, 9.072, -15.192], [-2.354, 3.705, -15.23], [-9.086, 10.422, -15.136], [-8.445, 7.732, -15.127], [-6.412, 9.749, -15.117], [-11.074, 8.387, -15.111], [2.323, 5.092, -15.145], [0.266, 3.046, -15.143], [-3.934, 3.29, -14.334], [-1.95, 5.278, -14.317], [-4.622, 5.902, -14.289], [-2.595, 7.954, -14.284], [0.757, 4.604, -14.238], [-5.304, 8.597, -14.207], [-7.26, 6.604, -14.206], [3.397, 3.929, -14.171], [-7.97, 9.245, -14.15], [1.434, 1.939, -14.153], [-9.953, 7.293, -14.124], [-1.274, 2.629, -14.169], [-3.483, 4.816, -13.351], [-1.425, 6.803, -13.351], [-6.141, 5.451, -13.298], [-4.152, 7.404, -13.267], [-6.816, 8.13, -13.218], [1.863, 3.502, -13.218], [-9.507, 8.832, -13.174], [-7.56, 10.785, -13.108], [-2.966, 2.158, -13.168], [-8.753, 6.115, -13.113], [-0.133, 1.499, -13.108], [-0.783, 4.317, -13.13], [-0.376, 5.762, -11.972], [-4.196, 7.334, -11.438], [-8.238, 5.779, -11.34], [-7.976, 10.852, -11.294], [0.034, 1.293, -11.275], [0.628, 5.036, -10.691], [-2.119, 6.55, -10.446], [-6.092, 6.317, -10.182], [-9.987, 10.044, -10.063], [-6.098, 10.189, -9.884], [-1.934, 1.717, -9.876], [-2.644, 5.001, -9.724], [-5.919, 4.257, -8.704], [-6.103, 8.141, -8.55], [-9.93, 8.131, -8.498], [-2.084, 3.795, -8.539], [2.07, 3.853, -8.403], [-3.974, 8.069, -7.247], [-0.023, 3.996, -7.139], [-4.05, 3.991, -7.102], [-11.956, 8.022, -7.061], [-7.996, 8.051, -7.027], [-0.01, 2.02, -5.676], [-8.023, 5.993, -5.693], [-8.004, 10.051, -5.637], [-0.026, 6.0, -5.688], [-3.997, 6.057, -5.737], [-6.02, 10.033, -4.257], [-2.007, 6.02, -4.257], [-6.02, 6.02, -4.257], [2.007, 2.007, -4.257], [-2.007, 2.007, -4.257], [-10.033, 8.027, -2.838], [-2.007, 8.027, -2.838], [-6.02, 8.027, -2.838], [2.007, 4.013, -2.838], [-2.007, 4.013, -2.838], [-4.013, 8.027, -1.419], [0.0, 4.013, -1.419], [-4.013, 4.013, -1.419], [-8.027, 8.027, -1.419], [4.013, 4.013, -1.419], [-8.027, 6.02, 0.0], [0.0, 6.02, 0.0], [-4.013, 6.02, 0.0], [-8.027, 10.033, 0.0], [0.0, 2.007, 0.0], [-2.007, 6.02, 1.419], [2.007, 2.007, 1.419], [-2.007, 2.007, 1.419], [-6.02, 6.02, 1.419], [-6.02, 10.033, 1.419], [-2.007, 8.027, 2.838], [2.007, 4.013, 2.838], [-2.007, 4.013, 2.838], [-6.02, 8.027, 2.838], [-10.033, 8.027, 2.838], [0.0, 4.013, 4.257], [-8.027, 8.027, 4.257], [4.013, 4.013, 4.257], [-4.013, 4.013, 4.257], [-4.013, 8.027, 4.257], [0.033, 6.016, 5.735], [-7.998, 10.037, 5.695], [-0.057, 2.002, 5.729], [-4.028, 5.983, 5.688], [-8.038, 6.05, 5.6], [-6.1, 6.062, 7.016], [-2.009, 5.874, 7.109], [-5.931, 10.123, 7.088], [-10.039, 9.999, 7.083], [-2.026, 2.013, 7.317], [-2.393, 7.983, 8.248], [-5.787, 8.055, 8.419], [2.077, 3.866, 8.611], [-9.823, 8.092, 8.645], [-1.821, 4.051, 8.817], [-4.041, 7.809, 9.014], [-5.296, 4.158, 9.597], [-7.887, 11.425, 9.848], [-7.718, 8.926, 9.89], [0.201, 3.384, 10.267], [-3.756, 4.324, 10.386], [-8.307, 5.748, 10.561], [-0.724, 2.359, 11.677], [-8.141, 11.638, 11.699], [1.073, 4.253, 11.702], [-3.579, 3.038, 11.742], [-4.184, 5.528, 11.773], [-7.555, 8.912, 11.778], [-10.181, 9.617, 11.777], [-4.827, 8.362, 11.856], [-6.937, 6.227, 11.876], [-9.49, 6.886, 11.863], [-1.53, 4.942, 11.876], [-2.212, 7.605, 11.908], [-2.384, 1.839, 12.723], [0.322, 1.167, 12.744], [2.286, 3.139, 12.74], [-7.071, 10.492, 12.815], [-9.095, 8.494, 12.817], [-3.715, 7.16, 12.837], [-6.419, 7.815, 12.852], [-1.077, 6.501, 12.817], [-5.761, 5.107, 12.849], [-3.041, 4.49, 12.899], [-0.387, 3.846, 12.855], [-8.428, 5.814, 13.014], [2.743, 4.726, 13.678], [-8.639, 10.072, 13.748], [-10.649, 8.034, 13.763], [-5.293, 6.695, 13.8], [0.778, 2.685, 13.747], [0.122, 5.391, 13.756], [-1.916, 3.324, 13.778], [-2.593, 6.032, 13.816], [-6.005, 9.36, 13.851], [-4.612, 4.025, 13.815], [-7.951, 7.396, 13.859], [-3.267, 8.665, 13.864], [-3.28, 8.693, 15.851], [-4.62, 4.029, 15.802], [-5.295, 6.704, 15.81], [-2.602, 6.03, 15.805], [0.097, 5.368, 15.76], [2.753, 4.699, 15.726], [-10.635, 8.033, 15.79], [-1.924, 3.339, 15.776], [0.764, 2.677, 15.762], [-8.631, 10.056, 15.783], [-5.976, 9.373, 15.852], [-7.959, 7.381, 15.853], [-3.293, 8.721, 17.832], [-4.623, 4.033, 17.785], [-5.298, 6.714, 17.816], [-2.616, 6.039, 17.786], [0.072, 5.358, 17.75], [2.757, 4.684, 17.747], [-10.628, 8.034, 17.799], [-1.933, 3.353, 17.758], [0.748, 2.678, 17.761], [-8.623, 10.042, 17.795], [-5.958, 9.383, 17.841], [-7.967, 7.375, 17.841], [-6.838, 6.248, 18.805], [-4.159, 5.575, 18.762], [-4.832, 8.253, 18.806], [-2.152, 7.581, 18.766], [-3.482, 2.893, 18.727], [-0.804, 2.221, 18.728], [-10.174, 9.586, 18.768], [-1.476, 4.899, 18.726], [1.203, 4.23, 18.726], [-8.168, 11.593, 18.765], [-9.513, 6.916, 18.808], [-7.506, 8.923, 18.807], [-6.377, 7.793, 19.788], [-3.692, 7.113, 19.748], [-8.382, 5.786, 19.788], [-5.697, 5.108, 19.743], [-3.018, 4.436, 19.697], [-0.344, 3.772, 19.688], [2.321, 3.112, 19.736], [-1.01, 6.442, 19.695], [-2.353, 1.766, 19.695], [0.316, 1.104, 19.737], [-9.057, 8.469, 19.775], [-7.052, 10.476, 19.78], [-3.704, 7.116, 21.738], [-1.028, 6.449, 21.671], [-5.719, 5.126, 21.728], [-3.028, 4.435, 21.678], [-0.34, 3.768, 21.675], [2.336, 3.12, 21.744], [-7.04, 10.46, 21.789], [-2.343, 1.76, 21.688], [0.309, 1.099, 21.749], [-9.061, 8.472, 21.776], [-6.38, 7.792, 21.792], [-8.402, 5.787, 21.785]]}, "structure_relaxed_in_r2scan": {"lattice_angstrom": [[4.013, 4.013, 0.0], [-12.04, 8.027, 0.0], [0.008, -1.924, 38.91]], "species": ["O", "O", "O", "O", "O", "O", "O", "O", "O", "O", "O", "O", "Co", "Co", "Co", "Co", "Co", "Co", "Co", "Co", "Co", "Co", "Co", "Co", "O", "O", "O", "O", "O", "O", "O", "O", "O", "O", "O", "O", "Ge", "Ge", "Ge", "Ge", "Ge", "O", "Ge", "Ge", "Ge", "Ge", "Ge", "O", "Ge", "Ge", "Ge", "Ge", "Ge", "Ge", "Ge", "Ge", "Ge", "Ge", "Ge", "Ge", "Ge", "Ge", "Ge", "Ge", "Ge", "Ge", "Ge", "Ge", "Ge", "Ge", "Ge", "Ge", "Ge", "Ge", "Ge", "Ge", "Ge", "Ge", "Ge", "Ge", "Ge", "Ge", "Ge", "Ge", "Ge", "Ge", "Ge", "Ge", "Ge", "Ge", "Ge", "Ge", "Ge", "Ge", "Ge", "Ge", "Ge", "Ge", "Ge", "Ge", "Ge", "Ge", "Ge", "Ge", "Ge", "Ge", "Ge", "Ge", "Ge", "Ge", "Ge", "Ge", "Ge", "O", "O", "Ge", "Ge", "Ge", "Ge", "Ge", "O", "O", "O", "O", "O", "O", "O", "O", "O", "O", "O", "O", "Co", "Co", "Co", "Co", "Co", "Co", "Co", "Co", "Co", "Co", "Co", "Co", "O", "O", "O", "O", "O", "O", "O", "O", "O", "O", "O", "O", "Pd", "Pd", "Pd", "Pd", "Pd", "Pd", "Pd", "Pd", "Pd", "Pd", "Pd", "Pd", "O", "O", "O", "O", "O", "O", "O", "O", "O", "O", "O", "O", "Co", "Co", "Co", "Co", "Co", "Co", "Co", "Co", "Co", "Co", "Co", "Co", "O", "O", "O", "O", "O", "O", "O", "O", "O", "O", "O", "O", "Pd", "Pd", "Pd", "Pd", "Pd", "Pd", "Pd", "Pd", "Pd", "Pd", "Pd", "Pd"], "cartesian_positions_angstrom": [[-5.074, 4.379, -15.246], [-3.058, 6.376, -15.234], [-0.356, 5.7, -15.23], [-5.754, 7.076, -15.178], [-3.737, 9.053, -15.158], [-2.345, 3.69, -15.199], [-9.076, 10.406, -15.11], [-8.434, 7.718, -15.102], [-6.396, 9.74, -15.085], [-11.064, 8.371, -15.081], [2.332, 5.077, -15.119], [0.275, 3.03, -15.116], [-3.924, 3.276, -14.299], [-1.942, 5.26, -14.279], [-4.611, 5.886, -14.26], [-2.579, 7.941, -14.25], [0.766, 4.59, -14.2], [-5.294, 8.579, -14.169], [-7.248, 6.589, -14.174], [3.404, 3.913, -14.137], [-7.957, 9.231, -14.12], [1.445, 1.925, -14.125], [-9.939, 7.284, -14.086], [-1.268, 2.616, -14.14], [-3.475, 4.797, -13.304], [-1.401, 6.785, -13.291], [-6.131, 5.436, -13.255], [-4.14, 7.388, -13.228], [-6.807, 8.114, -13.174], [1.871, 3.486, -13.18], [-9.496, 8.823, -13.134], [-7.552, 10.772, -13.065], [-2.958, 2.142, -13.13], [-8.739, 6.1, -13.064], [-0.13, 1.487, -13.078], [-0.771, 4.292, -13.088], [-0.391, 5.738, -11.939], [-4.184, 7.315, -11.394], [-8.239, 5.746, -11.298], [-7.968, 10.863, -11.252], [0.021, 1.291, -11.243], [0.625, 5.055, -10.647], [-2.125, 6.523, -10.393], [-6.088, 6.3, -10.184], [-9.988, 10.059, -10.075], [-6.098, 10.183, -9.849], [-1.934, 1.734, -9.852], [-2.697, 5.01, -9.65], [-5.924, 4.253, -8.678], [-6.107, 8.123, -8.537], [-9.942, 8.143, -8.49], [-2.106, 3.785, -8.506], [2.072, 3.853, -8.391], [-3.982, 8.074, -7.244], [-0.023, 4.001, -7.133], [-4.06, 4.0, -7.066], [-11.954, 8.023, -7.054], [-8.005, 8.054, -7.027], [-0.014, 2.018, -5.675], [-8.024, 5.998, -5.694], [-8.004, 10.049, -5.638], [-0.03, 5.999, -5.674], [-3.999, 6.065, -5.726], [-6.02, 10.033, -4.257], [-2.007, 6.02, -4.257], [-6.02, 6.02, -4.257], [2.007, 2.007, -4.257], [-2.007, 2.007, -4.257], [-10.033, 8.027, -2.838], [-2.007, 8.027, -2.838], [-6.02, 8.027, -2.838], [2.007, 4.013, -2.838], [-2.007, 4.013, -2.838], [-4.013, 8.027, -1.419], [0.0, 4.013, -1.419], [-4.013, 4.013, -1.419], [-8.027, 8.027, -1.419], [4.013, 4.013, -1.419], [-8.027, 6.02, 0.0], [0.0, 6.02, 0.0], [-4.013, 6.02, 0.0], [-8.027, 10.033, 0.0], [0.0, 2.007, 0.0], [-2.007, 6.02, 1.419], [2.007, 2.007, 1.419], [-2.007, 2.007, 1.419], [-6.02, 6.02, 1.419], [-6.02, 10.033, 1.419], [-2.007, 8.027, 2.838], [2.007, 4.013, 2.838], [-2.007, 4.013, 2.838], [-6.02, 8.027, 2.838], [-10.033, 8.027, 2.838], [0.0, 4.013, 4.257], [-8.027, 8.027, 4.257], [4.013, 4.013, 4.257], [-4.013, 4.013, 4.257], [-4.013, 8.027, 4.257], [0.05, 6.015, 5.724], [-7.99, 10.042, 5.698], [-0.026, 2.013, 5.72], [-4.011, 5.988, 5.67], [-8.035, 6.053, 5.594], [-6.081, 6.044, 6.997], [-1.991, 5.872, 7.09], [-5.917, 10.155, 7.095], [-10.015, 10.054, 7.084], [-1.998, 2.077, 7.278], [-2.368, 7.972, 8.216], [-5.745, 8.052, 8.374], [2.102, 3.962, 8.57], [-9.811, 8.145, 8.649], [-1.782, 4.084, 8.828], [-4.025, 7.762, 8.958], [-5.321, 4.215, 9.591], [-7.875, 11.424, 9.818], [-7.663, 8.928, 9.852], [0.255, 3.274, 10.212], [-3.76, 4.299, 10.36], [-8.338, 5.718, 10.52], [-0.769, 2.308, 11.697], [-8.156, 11.612, 11.661], [1.051, 4.202, 11.669], [-3.597, 3.004, 11.703], [-4.184, 5.499, 11.733], [-7.564, 8.886, 11.73], [-10.203, 9.588, 11.756], [-4.831, 8.338, 11.804], [-6.956, 6.194, 11.815], [-9.498, 6.859, 11.822], [-1.545, 4.915, 11.858], [-2.221, 7.568, 11.888], [-2.396, 1.806, 12.707], [0.304, 1.138, 12.73], [2.267, 3.107, 12.716], [-7.078, 10.465, 12.78], [-9.106, 8.467, 12.785], [-3.72, 7.132, 12.817], [-6.428, 7.785, 12.809], [-1.092, 6.468, 12.806], [-5.772, 5.076, 12.818], [-3.053, 4.461, 12.881], [-0.407, 3.811, 12.826], [-8.435, 5.785, 12.972], [2.726, 4.688, 13.664], [-8.647, 10.045, 13.719], [-10.654, 8.002, 13.74], [-5.307, 6.671, 13.763], [0.764, 2.654, 13.732], [0.102, 5.357, 13.744], [-1.935, 3.294, 13.768], [-2.611, 6.003, 13.807], [-6.017, 9.329, 13.814], [-4.628, 4.0, 13.798], [-7.957, 7.371, 13.82], [-3.277, 8.642, 13.839], [-3.288, 8.677, 15.833], [-4.632, 4.016, 15.794], [-5.307, 6.692, 15.793], [-2.615, 6.015, 15.801], [0.08, 5.349, 15.754], [2.738, 4.686, 15.724], [-10.642, 8.015, 15.774], [-1.937, 3.324, 15.77], [0.755, 2.66, 15.753], [-8.64, 10.041, 15.766], [-5.986, 9.357, 15.825], [-7.964, 7.365, 15.824], [-3.298, 8.715, 17.82], [-4.627, 4.027, 17.782], [-5.304, 6.708, 17.803], [-2.62, 6.032, 17.786], [0.068, 5.352, 17.753], [2.751, 4.68, 17.747], [-10.636, 8.03, 17.787], [-1.936, 3.348, 17.76], [0.743, 2.673, 17.758], [-8.63, 10.038, 17.784], [-5.965, 9.379, 17.823], [-7.974, 7.37, 17.823], [-6.845, 6.245, 18.795], [-4.166, 5.572, 18.761], [-4.84, 8.249, 18.797], [-2.159, 7.578, 18.764], [-3.488, 2.89, 18.731], [-0.808, 2.218, 18.733], [-10.179, 9.581, 18.763], [-1.48, 4.896, 18.732], [1.198, 4.225, 18.73], [-8.173, 11.588, 18.762], [-9.519, 6.912, 18.798], [-7.512, 8.918, 18.797], [-6.387, 7.79, 19.784], [-3.703, 7.114, 19.749], [-8.392, 5.784, 19.782], [-5.709, 5.109, 19.744], [-3.028, 4.435, 19.705], [-0.35, 3.768, 19.699], [2.316, 3.105, 19.739], [-1.019, 6.441, 19.702], [-2.358, 1.761, 19.703], [0.312, 1.098, 19.741], [-9.063, 8.464, 19.772], [-7.058, 10.47, 19.777], [-3.711, 7.12, 21.751], [-1.038, 6.456, 21.686], [-5.732, 5.134, 21.74], [-3.036, 4.44, 21.696], [-0.347, 3.773, 21.697], [2.328, 3.125, 21.757], [-7.046, 10.463, 21.799], [-2.348, 1.763, 21.704], [0.299, 1.104, 21.761], [-9.07, 8.477, 21.786], [-6.387, 7.797, 21.802], [-8.413, 5.792, 21.792]]}}, {"contact_face": "(0001)", "contact_strains_percent": [4.2, -4.2], "area_angstrom2": 96.6, "formula": "Co42Ge108O87Pd28", "electron_barrier_eV": 0.53, "hole_barrier_eV": 0.12, "interface_energy_J_per_m2": -1.53, "rough_electron_barriers_at_the_semiconductors_upper_and_lower_faces_from_the_field_in_its_middle_eV": [0.76, 0.31], "k_mesh": [6, 2, 1], "largest_force_eV_per_angstrom": 0.049, "relaxation_settled": true, "thickest_mixed_layer_angstrom": 1.0, "contact_atoms": 157, "contact_atoms_over_3.6_angstrom_from_the_semiconductors": 95, "structure_from_the_learned_potential": {"lattice_angstrom": [[4.013, 4.013, 0.0], [-12.04, 12.04, 0.0], [2.17, -3.823, 41.389]], "species": ["O", "O", "O", "O", "O", "O", "O", "O", "O", "O", "O", "O", "O", "O", "Co", "Co", "Co", "Co", "Co", "Co", "Co", "Co", "Co", "Co", "Co", "Co", "Co", "Co", "O", "O", "O", "O", "O", "O", "O", "O", "O", "O", "O", "O", "O", "O", "Ge", "Ge", "Ge", "Ge", "Ge", "Ge", "O", "Ge", "Ge", "Ge", "Ge", "Ge", "Ge", "Ge", "Ge", "Ge", "Ge", "Ge", "Ge", "Ge", "Ge", "Ge", "Ge", "Ge", "Ge", "Ge", "Ge", "Ge", "Ge", "Ge", "Ge", "Ge", "Ge", "Ge", "Ge", "Ge", "Ge", "Ge", "Ge", "Ge", "Ge", "Ge", "Ge", "Ge", "Ge", "Ge", "Ge", "Ge", "Ge", "Ge", "Ge", "Ge", "Ge", "Ge", "Ge", "Ge", "Ge", "Ge", "Ge", "Ge", "Ge", "Ge", "Ge", "Ge", "Ge", "Ge", "Ge", "Ge", "Ge", "Ge", "Ge", "Ge", "Ge", "Ge", "Ge", "Ge", "Ge", "Ge", "Ge", "Ge", "Ge", "Ge", "Ge", "Ge", "Ge", "Ge", "Ge", "Ge", "Ge", "Ge", "Ge", "Ge", "Ge", "Ge", "Ge", "Ge", "Ge", "Ge", "Ge", "Ge", "Ge", "Ge", "Ge", "O", "O", "Ge", "Ge", "Ge", "Ge", "Ge", "Ge", "O", "O", "O", "O", "O", "O", "O", "O", "O", "O", "O", "O", "O", "O", "Co", "Co", "Co", "Co", "Co", "Co", "Co", "Co", "Co", "Co", "Co", "Co", "Co", "Co", "O", "O", "O", "O", "O", "O", "O", "O", "O", "O", "O", "O", "O", "O", "Pd", "Pd", "Pd", "Pd", "Pd", "Pd", "Pd", "Pd", "Pd", "Pd", "Pd", "Pd", "Pd", "Pd", "O", "O", "O", "O", "O", "O", "O", "O", "O", "O", "O", "O", "O", "O", "Co", "Co", "Co", "Co", "Co", "Co", "Co", "Co", "Co", "Co", "Co", "Co", "Co", "Co", "O", "O", "O", "O", "O", "O", "O", "O", "O", "O", "O", "O", "O", "O", "Pd", "Pd", "Pd", "Pd", "Pd", "Pd", "Pd", "Pd", "Pd", "Pd", "Pd", "Pd", "Pd", "Pd"], "cartesian_positions_angstrom": [[-7.504, 11.365, -15.043], [-6.926, 8.492, -15.045], [-5.538, 13.364, -15.029], [-8.123, 14.179, -15.021], [-4.359, 7.635, -15.032], [0.77, 5.888, -15.003], [1.319, 2.987, -15.002], [-2.393, 9.66, -15.009], [-1.246, 3.896, -14.991], [-4.933, 10.56, -15.005], [-10.139, 12.17, -14.986], [-3.796, 4.753, -14.992], [-0.65, 0.994, -14.978], [-1.811, 6.773, -14.977], [-7.942, 9.77, -14.163], [-8.562, 12.592, -14.093], [0.333, 4.296, -14.068], [-5.393, 8.913, -14.089], [-6.574, 14.58, -14.073], [2.868, 3.419, -14.065], [-4.852, 6.035, -14.071], [-2.809, 8.055, -14.056], [-5.985, 11.758, -14.048], [-1.713, 2.273, -14.037], [0.889, 1.392, -14.025], [-3.364, 10.962, -14.049], [-0.242, 7.21, -14.025], [-2.261, 5.123, -14.019], [-6.423, 10.156, -13.174], [1.858, 4.677, -13.096], [-5.827, 7.332, -13.112], [-1.278, 8.463, -13.093], [-2.705, 3.549, -13.077], [-9.526, 13.846, -13.062], [-3.842, 9.376, -13.056], [-0.131, 2.677, -13.033], [-9.002, 10.921, -13.051], [-0.634, 5.585, -13.014], [-3.329, 6.444, -13.017], [-7.102, 13.086, -12.996], [-4.43, 12.328, -12.96], [-7.666, 15.666, -12.9], [-8.174, 14.235, -11.692], [-8.717, 9.679, -11.687], [-3.867, 6.696, -11.251], [-0.154, 5.366, -11.231], [-3.881, 9.191, -11.235], [-0.123, 2.873, -11.196], [-7.371, 10.294, -10.755], [1.944, 2.158, -10.068], [-5.907, 5.964, -10.039], [1.897, 6.08, -10.032], [-6.362, 13.964, -9.966], [-5.845, 9.966, -9.915], [-2.013, 6.032, -9.829], [-10.047, 12.082, -8.698], [2.059, 4.081, -8.559], [-6.05, 7.942, -8.536], [-5.982, 12.007, -8.521], [-1.883, 8.056, -8.482], [-2.112, 3.997, -8.483], [-8.051, 12.013, -7.181], [0.0, 4.016, -7.152], [-11.99, 12.066, -7.138], [-3.993, 8.03, -7.151], [-4.005, 12.053, -7.077], [0.009, 8.033, -6.974], [-8.031, 10.054, -5.682], [-8.023, 14.038, -5.726], [-4.004, 6.067, -5.658], [-4.019, 10.023, -5.688], [0.01, 2.022, -5.695], [-0.005, 5.982, -5.66], [-2.007, 10.033, -4.257], [-6.02, 10.033, -4.257], [2.007, 6.02, -4.257], [-2.007, 6.02, -4.257], [-6.02, 14.047, -4.257], [2.007, 2.007, -4.257], [-6.02, 8.027, -2.838], [-6.02, 12.04, -2.838], [-2.007, 4.013, -2.838], [-2.007, 8.027, -2.838], [-10.033, 12.04, -2.838], [2.007, 4.013, -2.838], [0.0, 8.027, -1.419], [-4.013, 8.027, -1.419], [4.013, 4.013, -1.419], [0.0, 4.013, -1.419], [-4.013, 12.04, -1.419], [-8.027, 12.04, -1.419], [-4.013, 6.02, 0.0], [-4.013, 10.033, 0.0], [0.0, 2.007, 0.0], [0.0, 6.02, 0.0], [-8.027, 10.033, 0.0], [-8.027, 14.047, 0.0], [2.007, 6.02, 1.419], [-2.007, 6.02, 1.419], [-6.02, 14.047, 1.419], [2.007, 2.007, 1.419], [-2.007, 10.033, 1.419], [-6.02, 10.033, 1.419], [-2.007, 4.013, 2.838], [-2.007, 8.027, 2.838], [-10.033, 12.04, 2.838], [2.007, 4.013, 2.838], [-6.02, 8.027, 2.838], [-6.02, 12.04, 2.838], [4.013, 4.013, 4.257], [0.0, 4.013, 4.257], [-4.013, 12.04, 4.257], [-8.027, 12.04, 4.257], [0.0, 8.027, 4.257], [-4.013, 8.027, 4.257], [0.021, 2.008, 5.656], [-0.049, 6.015, 5.663], [-8.0, 10.036, 5.7], [-7.995, 14.043, 5.686], [-4.058, 6.02, 5.693], [-4.026, 10.035, 5.71], [1.992, 6.021, 7.005], [-10.016, 14.005, 7.085], [-2.055, 6.002, 7.107], [-10.0, 10.054, 7.127], [-6.05, 6.042, 7.167], [-6.014, 10.015, 7.178], [2.028, 4.026, 8.393], [-2.06, 3.948, 8.482], [-2.091, 8.004, 8.544], [-5.964, 12.07, 8.553], [-10.02, 12.048, 8.598], [-6.029, 8.025, 8.678], [0.029, 3.992, 9.751], [-0.075, 7.982, 9.916], [3.921, 4.021, 9.939], [-7.939, 12.142, 9.998], [-8.068, 8.066, 10.114], [-3.999, 7.999, 10.13], [0.216, 2.06, 11.216], [-0.192, 5.911, 11.236], [-7.969, 10.178, 11.459], [-4.086, 5.858, 11.452], [-8.019, 14.144, 11.491], [-4.022, 10.047, 11.558], [1.26, 5.61, 12.219], [-5.985, 8.0, 12.366], [-10.006, 10.905, 12.649], [-2.062, 5.17, 12.644], [-10.029, 13.402, 12.699], [-1.533, 2.756, 12.71], [-5.992, 6.317, 13.024], [-6.046, 9.66, 13.031], [1.426, 1.635, 14.457], [-1.855, 5.391, 14.47], [-10.074, 10.755, 14.489], [-4.538, 6.237, 14.498], [-7.399, 9.898, 14.518], [-1.255, 2.49, 14.498], [-2.412, 8.292, 14.535], [-6.933, 6.971, 14.581], [-8.087, 12.816, 14.561], [0.194, 7.381, 14.542], [3.382, 3.628, 14.558], [-5.513, 11.908, 14.599], [-5.025, 9.124, 14.613], [0.766, 4.492, 14.575], [-2.877, 6.672, 15.476], [-0.855, 8.62, 15.492], [-6.532, 13.184, 15.507], [-0.247, 5.775, 15.481], [-8.515, 11.234, 15.506], [2.328, 4.862, 15.487], [-11.133, 12.057, 15.497], [-7.971, 8.332, 15.53], [0.333, 2.936, 15.497], [-9.088, 14.086, 15.523], [-2.299, 3.762, 15.517], [-3.417, 9.478, 15.577], [-5.441, 7.482, 15.606], [-5.967, 10.387, 15.653], [-8.972, 9.603, 16.455], [-1.318, 7.033, 16.43], [-0.102, 1.281, 16.436], [-3.298, 5.041, 16.442], [-9.563, 12.455, 16.459], [-0.711, 4.156, 16.449], [1.29, 6.179, 16.448], [-7.545, 14.504, 16.467], [1.876, 3.31, 16.456], [-3.873, 7.886, 16.497], [-7.015, 11.661, 16.511], [-5.874, 5.868, 16.516], [-4.408, 10.795, 16.546], [-6.439, 8.753, 16.553], [-3.867, 7.873, 18.49], [-5.875, 5.864, 18.497], [-4.431, 10.769, 18.52], [-7.022, 11.632, 18.503], [-6.443, 8.737, 18.522], [-9.006, 9.598, 18.47], [-7.579, 14.487, 18.469], [1.868, 3.301, 18.46], [-9.586, 12.455, 18.464], [-0.123, 1.276, 18.444], [1.29, 6.164, 18.448], [-1.298, 7.019, 18.442], [-0.706, 4.143, 18.45], [-3.289, 5.014, 18.446], [-3.873, 7.874, 20.476], [-1.866, 9.88, 20.479], [-4.45, 10.74, 20.501], [-7.028, 11.598, 20.49], [-6.455, 8.733, 20.502], [-9.035, 9.591, 20.476], [-7.601, 14.464, 20.468], [1.863, 3.282, 20.459], [-9.607, 12.458, 20.466], [-0.144, 1.276, 20.452], [1.294, 6.147, 20.448], [-1.288, 7.011, 20.445], [-0.714, 4.141, 20.449], [-3.294, 5.004, 20.446], [-4.316, 6.27, 21.42], [-2.311, 8.277, 21.421], [-4.896, 9.14, 21.442], [-7.484, 10.002, 21.444], [-6.904, 7.132, 21.444], [-5.475, 12.011, 21.446], [-8.056, 12.871, 21.435], [1.407, 1.689, 21.423], [-10.062, 10.864, 21.431], [3.415, 3.697, 21.423], [0.839, 4.553, 21.416], [-1.738, 5.412, 21.408], [-1.166, 2.547, 21.414], [0.27, 7.418, 21.405], [-0.748, 8.687, 22.366], [-2.756, 6.68, 22.376], [-5.338, 7.537, 22.383], [-7.929, 8.404, 22.404], [-3.33, 9.544, 22.387], [-5.924, 10.411, 22.398], [-8.509, 11.276, 22.396], [-11.084, 12.136, 22.389], [-6.502, 13.284, 22.4], [-9.079, 14.144, 22.388], [0.386, 2.961, 22.387], [-2.189, 3.819, 22.366], [2.392, 4.969, 22.382], [-0.182, 5.826, 22.372], [-3.349, 9.542, 24.37], [-5.34, 7.54, 24.36], [-7.948, 8.376, 24.393], [-6.506, 13.252, 24.399], [-5.938, 10.381, 24.376], [-8.529, 11.237, 24.385], [-11.101, 12.13, 24.389], [2.392, 4.953, 24.385], [-9.083, 14.122, 24.385], [0.376, 2.958, 24.396], [-2.186, 3.816, 24.364], [-0.744, 8.682, 24.35], [-0.196, 5.828, 24.37], [-2.764, 6.708, 24.374]]}, "structure_relaxed_in_r2scan": {"lattice_angstrom": [[4.013, 4.013, 0.0], [-12.04, 12.04, 0.0], [2.172, -3.829, 41.391]], "species": ["O", "O", "O", "O", "O", "O", "O", "O", "O", "O", "O", "O", "O", "O", "Co", "Co", "Co", "Co", "Co", "Co", "Co", "Co", "Co", "Co", "Co", "Co", "Co", "Co", "O", "O", "O", "O", "O", "O", "O", "O", "O", "O", "O", "O", "O", "O", "Ge", "Ge", "Ge", "Ge", "Ge", "Ge", "O", "Ge", "Ge", "Ge", "Ge", "Ge", "Ge", "Ge", "Ge", "Ge", "Ge", "Ge", "Ge", "Ge", "Ge", "Ge", "Ge", "Ge", "Ge", "Ge", "Ge", "Ge", "Ge", "Ge", "Ge", "Ge", "Ge", "Ge", "Ge", "Ge", "Ge", "Ge", "Ge", "Ge", "Ge", "Ge", "Ge", "Ge", "Ge", "Ge", "Ge", "Ge", "Ge", "Ge", "Ge", "Ge", "Ge", "Ge", "Ge", "Ge", "Ge", "Ge", "Ge", "Ge", "Ge", "Ge", "Ge", "Ge", "Ge", "Ge", "Ge", "Ge", "Ge", "Ge", "Ge", "Ge", "Ge", "Ge", "Ge", "Ge", "Ge", "Ge", "Ge", "Ge", "Ge", "Ge", "Ge", "Ge", "Ge", "Ge", "Ge", "Ge", "Ge", "Ge", "Ge", "Ge", "Ge", "Ge", "Ge", "Ge", "Ge", "Ge", "Ge", "Ge", "Ge", "Ge", "Ge", "O", "O", "Ge", "Ge", "Ge", "Ge", "Ge", "Ge", "O", "O", "O", "O", "O", "O", "O", "O", "O", "O", "O", "O", "O", "O", "Co", "Co", "Co", "Co", "Co", "Co", "Co", "Co", "Co", "Co", "Co", "Co", "Co", "Co", "O", "O", "O", "O", "O", "O", "O", "O", "O", "O", "O", "O", "O", "O", "Pd", "Pd", "Pd", "Pd", "Pd", "Pd", "Pd", "Pd", "Pd", "Pd", "Pd", "Pd", "Pd", "Pd", "O", "O", "O", "O", "O", "O", "O", "O", "O", "O", "O", "O", "O", "O", "Co", "Co", "Co", "Co", "Co", "Co", "Co", "Co", "Co", "Co", "Co", "Co", "Co", "Co", "O", "O", "O", "O", "O", "O", "O", "O", "O", "O", "O", "O", "O", "O", "Pd", "Pd", "Pd", "Pd", "Pd", "Pd", "Pd", "Pd", "Pd", "Pd", "Pd", "Pd", "Pd", "Pd"], "cartesian_positions_angstrom": [[-7.509, 11.356, -15.032], [-6.938, 8.479, -15.037], [-5.554, 13.354, -15.007], [-8.125, 14.179, -15.002], [-4.361, 7.629, -15.006], [0.771, 5.882, -14.984], [1.325, 2.984, -14.987], [-2.393, 9.653, -14.996], [-1.246, 3.894, -14.968], [-4.94, 10.554, -14.991], [-10.14, 12.167, -14.968], [-3.797, 4.748, -14.975], [-0.646, 0.994, -14.958], [-1.816, 6.762, -14.95], [-7.953, 9.76, -14.146], [-8.565, 12.589, -14.07], [0.333, 4.293, -14.044], [-5.41, 8.898, -14.073], [-6.582, 14.575, -14.039], [2.868, 3.417, -14.039], [-4.858, 6.029, -14.049], [-2.813, 8.05, -14.028], [-5.999, 11.74, -14.028], [-1.716, 2.269, -14.013], [0.888, 1.39, -14.004], [-3.375, 10.948, -14.033], [-0.247, 7.206, -14.003], [-2.27, 5.112, -13.983], [-6.44, 10.142, -13.142], [1.857, 4.67, -13.064], [-5.845, 7.322, -13.087], [-1.284, 8.46, -13.057], [-2.712, 3.538, -13.04], [-9.524, 13.835, -13.032], [-3.862, 9.367, -13.037], [-0.126, 2.666, -13.009], [-9.006, 10.92, -13.024], [-0.637, 5.571, -12.977], [-3.343, 6.439, -12.977], [-7.126, 13.092, -12.957], [-4.44, 12.325, -12.926], [-7.674, 15.655, -12.853], [-8.166, 14.239, -11.666], [-8.673, 9.681, -11.665], [-3.871, 6.706, -11.215], [-0.156, 5.342, -11.198], [-3.901, 9.195, -11.212], [-0.132, 2.859, -11.171], [-7.383, 10.348, -10.692], [1.939, 2.145, -10.056], [-5.917, 5.977, -10.052], [1.89, 6.063, -10.038], [-6.336, 13.961, -9.96], [-5.842, 9.989, -9.888], [-2.015, 6.029, -9.817], [-10.031, 12.072, -8.674], [2.054, 4.08, -8.543], [-6.034, 7.953, -8.524], [-5.98, 12.008, -8.493], [-1.883, 8.062, -8.48], [-2.117, 3.988, -8.48], [-8.043, 12.02, -7.159], [-0.009, 4.013, -7.154], [-11.994, 12.07, -7.138], [-3.98, 8.027, -7.146], [-3.989, 12.058, -7.065], [0.007, 8.03, -6.974], [-8.031, 10.053, -5.674], [-8.021, 14.048, -5.721], [-4.003, 6.059, -5.659], [-4.02, 10.02, -5.691], [0.01, 2.023, -5.696], [-0.006, 5.983, -5.662], [-2.007, 10.033, -4.257], [-6.02, 10.033, -4.257], [2.007, 6.02, -4.257], [-2.007, 6.02, -4.257], [-6.02, 14.047, -4.257], [2.007, 2.007, -4.257], [-6.02, 8.027, -2.838], [-6.02, 12.04, -2.838], [-2.007, 4.013, -2.838], [-2.007, 8.027, -2.838], [-10.033, 12.04, -2.838], [2.007, 4.013, -2.838], [0.0, 8.027, -1.419], [-4.013, 8.027, -1.419], [4.013, 4.013, -1.419], [0.0, 4.013, -1.419], [-4.013, 12.04, -1.419], [-8.027, 12.04, -1.419], [-4.013, 6.02, 0.0], [-4.013, 10.033, 0.0], [0.0, 2.007, 0.0], [0.0, 6.02, 0.0], [-8.027, 10.033, 0.0], [-8.027, 14.047, 0.0], [2.007, 6.02, 1.419], [-2.007, 6.02, 1.419], [-6.02, 14.047, 1.419], [2.007, 2.007, 1.419], [-2.007, 10.033, 1.419], [-6.02, 10.033, 1.419], [-2.007, 4.013, 2.838], [-2.007, 8.027, 2.838], [-10.033, 12.04, 2.838], [2.007, 4.013, 2.838], [-6.02, 8.027, 2.838], [-6.02, 12.04, 2.838], [4.013, 4.013, 4.257], [0.0, 4.013, 4.257], [-4.013, 12.04, 4.257], [-8.027, 12.04, 4.257], [0.0, 8.027, 4.257], [-4.013, 8.027, 4.257], [0.022, 2.009, 5.653], [-0.04, 6.017, 5.66], [-8.008, 10.037, 5.695], [-8.002, 14.041, 5.685], [-4.046, 6.021, 5.687], [-4.025, 10.036, 5.701], [2.0, 6.02, 7.001], [-10.018, 14.011, 7.086], [-2.046, 6.006, 7.105], [-10.004, 10.057, 7.127], [-6.046, 6.046, 7.149], [-6.015, 10.022, 7.162], [2.027, 4.032, 8.385], [-2.046, 3.953, 8.466], [-2.076, 8.016, 8.523], [-5.976, 12.067, 8.541], [-10.038, 12.05, 8.59], [-6.027, 8.028, 8.655], [0.035, 4.011, 9.745], [-0.06, 7.992, 9.892], [3.917, 4.032, 9.937], [-7.956, 12.14, 9.975], [-8.059, 8.058, 10.096], [-3.997, 8.012, 10.097], [0.223, 2.078, 11.207], [-0.166, 5.936, 11.223], [-8.001, 10.172, 11.432], [-4.037, 5.879, 11.414], [-8.013, 14.138, 11.488], [-4.005, 10.045, 11.54], [1.292, 5.615, 12.176], [-5.979, 8.014, 12.356], [-10.017, 10.925, 12.628], [-2.021, 5.188, 12.621], [-10.026, 13.409, 12.667], [-1.519, 2.773, 12.687], [-5.954, 6.339, 12.994], [-6.048, 9.671, 13.008], [1.435, 1.632, 14.426], [-1.855, 5.394, 14.455], [-10.066, 10.755, 14.467], [-4.548, 6.231, 14.464], [-7.392, 9.895, 14.482], [-1.256, 2.495, 14.48], [-2.414, 8.285, 14.529], [-6.928, 6.962, 14.556], [-8.075, 12.816, 14.54], [0.186, 7.377, 14.521], [3.379, 3.625, 14.527], [-5.51, 11.906, 14.573], [-5.022, 9.128, 14.587], [0.766, 4.49, 14.545], [-2.877, 6.674, 15.469], [-0.86, 8.611, 15.487], [-6.526, 13.185, 15.497], [-0.246, 5.772, 15.471], [-8.505, 11.242, 15.489], [2.328, 4.86, 15.475], [-11.134, 12.055, 15.475], [-7.972, 8.332, 15.515], [0.34, 2.941, 15.475], [-9.084, 14.084, 15.505], [-2.303, 3.758, 15.502], [-3.414, 9.479, 15.564], [-5.439, 7.476, 15.584], [-5.966, 10.386, 15.631], [-8.969, 9.608, 16.444], [-1.323, 7.026, 16.428], [-0.1, 1.282, 16.417], [-3.304, 5.041, 16.433], [-9.565, 12.452, 16.441], [-0.715, 4.152, 16.437], [1.287, 6.176, 16.443], [-7.548, 14.503, 16.456], [1.877, 3.306, 16.447], [-3.877, 7.885, 16.488], [-7.013, 11.659, 16.503], [-5.876, 5.865, 16.506], [-4.411, 10.794, 16.532], [-6.443, 8.747, 16.533], [-3.869, 7.873, 18.484], [-5.878, 5.864, 18.49], [-4.435, 10.771, 18.512], [-7.023, 11.634, 18.496], [-6.446, 8.735, 18.51], [-9.005, 9.595, 18.462], [-7.58, 14.492, 18.46], [1.866, 3.3, 18.452], [-9.584, 12.451, 18.452], [-0.121, 1.274, 18.432], [1.287, 6.167, 18.444], [-1.304, 7.018, 18.44], [-0.706, 4.141, 18.442], [-3.291, 5.015, 18.441], [-3.872, 7.874, 20.476], [-1.865, 9.878, 20.478], [-4.45, 10.741, 20.499], [-7.028, 11.601, 20.489], [-6.454, 8.734, 20.498], [-9.036, 9.592, 20.476], [-7.6, 14.465, 20.468], [1.864, 3.283, 20.46], [-9.606, 12.458, 20.465], [-0.142, 1.276, 20.453], [1.296, 6.146, 20.451], [-1.286, 7.008, 20.449], [-0.711, 4.14, 20.452], [-3.291, 5.002, 20.448], [-4.317, 6.267, 21.422], [-2.312, 8.274, 21.424], [-4.898, 9.138, 21.444], [-7.485, 10.001, 21.446], [-6.905, 7.131, 21.444], [-5.477, 12.01, 21.449], [-8.057, 12.871, 21.438], [1.406, 1.688, 21.428], [-10.064, 10.863, 21.435], [3.414, 3.695, 21.428], [0.839, 4.55, 21.422], [-1.738, 5.408, 21.413], [-1.166, 2.544, 21.42], [0.27, 7.415, 21.41], [-0.753, 8.681, 22.371], [-2.761, 6.674, 22.382], [-5.345, 7.532, 22.386], [-7.935, 8.399, 22.409], [-3.336, 9.54, 22.392], [-5.93, 10.407, 22.404], [-8.514, 11.272, 22.401], [-11.089, 12.132, 22.398], [-6.507, 13.279, 22.408], [-9.084, 14.138, 22.397], [0.382, 2.956, 22.397], [-2.193, 3.813, 22.378], [2.388, 4.963, 22.392], [-0.186, 5.82, 22.38], [-3.359, 9.539, 24.381], [-5.346, 7.532, 24.366], [-7.952, 8.37, 24.402], [-6.505, 13.244, 24.411], [-5.941, 10.374, 24.389], [-8.531, 11.225, 24.397], [-11.105, 12.125, 24.406], [2.39, 4.945, 24.4], [-9.084, 14.109, 24.4], [0.371, 2.951, 24.416], [-2.192, 3.81, 24.383], [-0.754, 8.672, 24.358], [-0.203, 5.821, 24.383], [-2.774, 6.706, 24.385]]}}], "notes_on_the_results": {"notes": ["at hole barriers under 0.02 eV the Fermi level is inside r²SCAN's own valence band, whose holes may hold the barrier up", "in 1 of its 2 cells the two crystals have mixed, so the interface isn't abrupt: the barrier there is that of the mixed layer found, and not of the contact's own crystal and face, and the interface energy includes the heat of that reaction, as far as this thin cell and short search let it go", "the search could add or remove atoms at the chemical potentials given, as if from a reservoir, and the interface energy includes what that gained; had the two crystals been their only source, with pure elements left over, the same cells would give 0.54 J/m², or less if those elements reacted in turn"]}, "run_times": ["structure search with the learned potential PET-MAD, 3 runs (216 to 265 atoms): 1,017 to 1,559 s each on 16 vCPUs (AMD EPYC).", "r²SCAN relaxation in our DFT code (216 atoms): 763 s on 16 vCPUs (Intel Xeon).", "r²SCAN single point in our DFT code (216 atoms): 700 s on 60 vCPUs (AMD EPYC).", "r²SCAN relaxation in our DFT code (265 atoms): 260 s on 60 vCPUs (AMD EPYC).", "r²SCAN single point in our DFT code (265 atoms): 733 s on 60 vCPUs (Intel Xeon)."]}